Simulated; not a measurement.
{"formula": "PdGa2Br6Cl2", "space_group": "C2/m", "property": "refractive index and optical absorption", "method": {"name": "r²SCAN+rVV10 by independent particles, moved to HSE06's gap, without excitons, local fields, phonons or spin–orbit coupling", "program": "dft", "known_error": "In our tests on three crystals of molecules or rare-gas atoms the refractive index was 6 to 9% too high, partly because their relaxed cells are denser than the measured ones."}, "notes": ["If this gap lies between the filled and the empty d levels of Pd, excitations within that shell can absorb light far below it.", "The onsets rest on HSE06's gap, which is too narrow in such crystals, and leave out excitons, which lower a real edge and so take back much of that error, or reverse it. In our two tests, that gap lay 0.3 and 0.4 eV above the measured edge of absorption.", "Coordinates of k are in the reciprocal axes of the conventional cell."], "caution": "The crystal's structure or ground state is in some doubt; see the notes after the results.", "structure": {"cell": {"a": 12.243, "b": 7.516, "c": 7.11, "beta": 93.25}, "sites": [["Pd", "2a", 0, 0, 0], ["Ga", "4i", 0.2145, 0, 0.3302], ["Br", "4i", 0.1603, 0, 0.6337], ["Br", "8j", 0.1194, 0.2291, 0.1477], ["Cl", "4i", 0.3868, 0, 0.3017]], "relaxed_in": "r²SCAN+rVV10", "starting_structure": "a calculated one from the Open Quantum Materials Database"}, "values": {"refractive_index_at_long_wavelengths": 1.97, "electronic_permittivity": 3.86, "refractive_index_at_589_nm": 2.06, "refractive_index_at_589_nm_by_polarisation": {"at 36° from c": 1.88, "along b": 2.06, "at 39° from a": 2.22}, "birefringence_at_long_wavelengths": 0.246, "birefringence_at_589_nm": 0.335, "abbe_number": 11, "onset_of_direct_absorption_at_1_per_μm_eV": 2.9, "onset_above_band_gap_eV": 0.1, "onset_of_direct_absorption_at_10_per_μm_eV": 3.48, "direct_absorption_at_589_nm_per_μm": 0, "efficiency_of_an_ideal_solar_cell_0.5_μm_thick_by_direct_absorption_percent": 5.2}, "ground_state": {"method": "r²SCAN+rVV10", "program": "dft", "energy_above_hull_meV_per_atom": 0, "magnetic_order": "none"}, "notes_on_the_results": {"notes": ["Every transition is moved up by 1.16 eV, which makes the least direct gap 2.90 eV, as in HSE06. The band gap in HSE06 is 2.80 eV, and without phonons nothing is absorbed between the two.", "The transition across r²SCAN+rVV10's least direct gap, at a point near k = (0.22, 0.47, 0.33), is weak: its Kane energy 2|p|²/m is 0.01 eV, as a mean over polarisations. No transition at that point up to 3.0 eV higher has a mean Kane energy of 1 eV.", "Some polarisation reaches 1 per μm at 2.90 eV, and at 4.77 eV all of them do, a spread of 1.87 eV. The first polarisation lies at 15° from a and the last at 34° from c, 68° apart. In between, the strongest absorption falls back to 1.0 per μm, at 3.39 eV.", "Up to 10 eV, the mean ε₂, smoothed by 0.1 eV, has peaks of 4.1 at 3.6 eV, 2.3 at 5.3 eV, 3.1 at 6.4 eV and 5.2 at 8.7 eV.", "Sunlight (AM1.5G) offers 3.1 mA/cm² above the band gap of 2.80 eV, of which a film 500 nm thick on a mirror, with no reflection at its front, absorbs 2.3 by direct transitions. With only the radiative loss of a perfect absorber with that gap, a film's efficiency would be 5.2%.", "The remaining notes are on the crystal's structure and ground state.", "In our tests on crystals of molecules, so narrow a gap in r²SCAN+rVV10 was typically 25 to 40% narrower than HSE06's."]}, "run_times": {"this_property": ["HSE06 single point with band energies (11 atoms, 36 k-points, bands at 5 k-points): 20 s on 16 vCPUs (Intel Xeon).", "r²SCAN+rVV10 single point with independent-particle optics (11 atoms, 50 k-points, 113 bands, k·p interpolation between the k-points): 2.0 min on 4 vCPUs (Intel Xeon).", "r²SCAN+rVV10 single point with independent-particle optics (11 atoms, 50 k-points, 1 k-point for the optics, 26 empty bands): 59 s on 4 vCPUs (Intel Xeon).", "Together these used 17 vCPU-minutes."]}}